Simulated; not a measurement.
{"formula": "LaCuZnSi2", "space_group": "I-4m2", "property": "relaxed structure and formation energy", "method": {"name": "r²SCAN", "program": "dft", "known_error": "On alloys and other crystals with few anions or none in our tests, it missed measured formation enthalpies by 0.05 eV per atom and volumes by 1.5% on average. Its competing phases and elements may have used any of our builds. Put on one zero, their energies agreed within 0.13 meV per atom in nine of ten, but about one magnetic run in fifty ended in another state."}, "notes": ["A learned potential took the relaxation's first steps, and DFT finished it. No distortion of lower symmetry was looked for, except any that an order of spins or orbitals brings, so the crystal may be unstable against one.", "The hull is built from a list of measured and predicted phases of these elements, in the same method. Most of those were relaxed by a learned potential and then loosely by DFT, which in a few left the potential's cell as it was.", "In our tests the cohesive energies of 22 transition metals missed by 0.4 eV per atom on average, and a compound carries its elements' errors in proportion.", "The states at the Fermi level are averaged over about 0.1 eV.", "The formation energy is relative to double hcp La, fcc Cu, hcp Zn and diamond Si.", "Our list of phases has no other structure of this formula, so none was compared."], "values": {"formation_energy_eV_per_atom": -0.558, "energy_above_hull_meV_per_atom": 0, "cohesive_energy_eV_per_atom": 4.29, "band_gap_eV": 0.0, "states_at_fermi_level_per_eV_per_atom": 0.22, "unenhanced_sommerfeld_coefficient_mJ_per_K2_per_mol_of_atoms": 0.53, "density_g_per_cm3": 6.08, "volume_Å3_per_atom": 17.7, "magnetic_order": "none", "dimensions_of_bonding": 3, "is_polar": false, "nearest_neighbours_Å": {"Si–Si": 2.4, "Cu–Si": 2.47, "Zn–Si": 2.47, "La–Si": 3.21}, "neighbours": {"La": "8 Si at 3.21 Å, 4 Cu at 3.27 Å and 4 Zn at 3.27 Å [2 more Si at 3.80 Å]", "Cu": "4 Si at 2.47 Å, 4 Zn at 2.97 Å and 4 La at 3.27 Å", "Zn": "4 Si at 2.47 Å, 4 Cu at 2.97 Å and 4 La at 3.27 Å", "Si": "1 Si at 2.40 Å, 2 Cu at 2.47 Å, 2 Zn at 2.47 Å and 4 La at 3.21 Å [1 more La at 3.80 Å]"}, "lowest_mixture_of_other_formulas": [{"formula": "LaCu2Si2", "space_group": "I4/mmm", "share_of_atoms": 0.5, "formation_energy_eV_per_atom": -0.615, "structure_is_from": "the Materials Project"}, {"formula": "La2Zn6Si3", "space_group": "P-62m", "share_of_atoms": 0.314, "formation_energy_eV_per_atom": -0.476, "structure_is_by_analogy": true}, {"formula": "La3Zn2Si4", "space_group": "C2/m", "share_of_atoms": 0.129, "formation_energy_eV_per_atom": -0.773, "structure_is_from": "Alexandria"}, {"formula": "Si", "share_of_atoms": 0.057}], "energy_above_that_mixture_meV_per_atom": -2}, "structure": {"cell": {"a": 4.207, "c": 9.998}, "sites": [["La", "2a", 0, 0, 0], ["Cu", "2c", 0, 0.5, 0.25], ["Zn", "2d", 0, 0.5, 0.75], ["Si", "4e", 0, 0, 0.3801]], "relaxed_in": "r²SCAN", "before_relaxation": {"source": "a calculated one from the Alexandria database", "space_group": "I-4m2", "cell": {"a": 4.214, "c": 10.085}, "sites": [["La", "2a", 0, 0, 0], ["Cu", "2c", 0, 0.5, 0.25], ["Zn", "2d", 0, 0.5, 0.75], ["Si", "4e", 0, 0, 0.3814]]}}, "notes_on_the_results": {"notes": ["The relaxed crystal is itself among the listed phases, one from Alexandria.", "No lower state came from starting with parallel spins.", "Its electrons could fill whole bands, but these overlap the next by at least 1.44 eV."]}, "run_times": {"relaxation_and_ground_state": ["The learned potential PET-MAD, first guess at the structure, which DFT may not use (5 atoms): 11 s on 4 vCPUs (AMD EPYC).", "r²SCAN single point, 5 runs (5 atoms): from 9 s (400 k-points, spin-polarised, light settings) to 12 s (972 k-points) on 4 vCPUs (AMD EPYC), summing to 50 s.", "r²SCAN relaxation (5 atoms, 512 k-points, 4 steps): 14 s on 4 vCPUs (AMD EPYC).", "r²SCAN single point with band energies (5 atoms, 512 k-points, bands at 210 k-points): 17 s on 4 vCPUs (AMD EPYC).", "Together these used 6.1 vCPU-minutes."]}}